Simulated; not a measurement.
{"formula": "UO2", "space_group": "Fm-3m", "property": "relaxed structure and ground state", "method": {"name": "r²SCAN+U (U = 1 eV on uranium)", "program": "dft", "spin_orbit_shift_from": {"band gap": "r²SCAN+U+SOC"}, "in_general": "The crystal is relaxed with density functional theory in a plane-wave PAW code, using r²SCAN+U, with spin. That is r²SCAN, a meta-GGA functional, with Dudarev's U of 1.4 eV on Ti, 1 eV on V, 1 eV on Cr, 1.7 eV on Mn, 2.5 eV on Fe, 2.3 eV on Co, 2.4 eV on Ni, 2.7 eV on Mo, 3 eV on W, 1 eV on Ce and 1 eV on uranium. DFT starts from a learned potential's guess (PET-MAD or PET-OMat) where that lies near the starting structure, and from the starting structure too where the guess goes far. A few collinear magnetic orders are tried wherever a moment survives, and the relaxation keeps the starting symmetry unless such an order, or an order of the orbitals, lowers it. All this is at 0 K, for perfectly ordered crystals, without zero-point energy, spin–orbit coupling or long-range dispersion forces. On Ce and uranium the U acts on the f orbitals. We chose 1 eV since it fits the measured enthalpies of 5 compounds of Ce best. Those of 13 of uranium would fit a little better at 0.5 eV, but a smaller U gives smaller gaps. With each compound left out of the fit, they miss by 0.03 and 0.04 eV per atom on average, and trivalent uranium comes out about 0.1 too low. Of six compounds that the fit never saw, the bromides and iodides miss by 0.04, and the other two by more. The gaps of both metals' compounds come out too narrow: UO₂'s is 1.2 eV against a measured 2.0 to 2.5 (Chen and Kaltsoyannis, J. Phys. Chem. C 126, 11426, 2022), and CeO₂'s 2.3 against 3.25 (Lukens et al., Chemical Science, 2023). A U of 3 eV would make the first 2.7, but hardly widens CeO₂'s, whose f shell is empty. An open f shell's orbitals can order and distort a crystal that is really symmetric, as they strain cubic UO₂ by 2.7%. Such a distortion is averaged out of the printed crystal, as a magnetic order's is, unless it reaches 3% or 0.1 Å. On the other metals the U acts on the d orbitals, made orthogonal to their neighbours' orbitals. Shinagawa et al. fitted the values to oxides' enthalpies and cathodes' voltages (2026, arXiv:2611.35542), and we refitted V's and Fe's to measured enthalpies, since theirs act on other orbitals and are too strong on these. With a U the d or f electrons can settle in several states. So where a magnetic ion's electrons have a choice of orbitals, or a magnet has little or no gap, the DFT code searches for the lowest state within the cell. Where its orbitals have less symmetry than the crystal, the atoms are free to follow. Bonding puts some charge into orbitals that are formally empty, most often under 0.4 of an electron for each orbital and spin, but up to about 0.75 in those that point at the anions around trivalent or tetravalent Mn or Ni. So a d shell's printed occupations add up to more than its ion's count, by about 0.3 for a divalent ion in an oxide, 1 for a trivalent one, 2 for a tetravalent one, and 2 to 4.5 where it is formally empty. In an oxide, an f shell's excess is about 0.2 for Ce³⁺ or U³⁺, 0.9 for Ce⁴⁺, 0.8 for U⁴⁺, 1.7 for U⁵⁺ and 2.6 for U⁶⁺, so from U⁴⁺ up the valence shows in how many orbitals are nearly full, and not in their sum.", "caveats": ["The formation energy isn't corrected for the coupling, since this method fits the reference for elemental U to measurements.", "The moments on uranium are the spins alone, without the orbital moment, which opposes the spin and is usually as large or larger. The real moments on uranium, and their order, may be quite different, or they may vanish.", "The reference energies of O₂, F₂, Cl₂ and each metal with a U, and most values of U, were fitted to measured formation enthalpies, which may have included this crystal's."]}, "notes": ["The moments on uranium are the spins alone, without the orbital moment, which opposes the spin and is usually as large or larger. The real moments on uranium, and their order, may be quite different, or they may vanish.", "Uranium has no stable isotope, so this crystal is radioactive.", "The formation energy isn't corrected for the coupling, since this method fits the reference for elemental U to measurements."], "caution": "Some of these results are doubtful; see the notes after them.", "structure": {"cell": {"a": 5.486}, "sites": [["U", "4a", 0, 0, 0], ["O", "8c", 0.25, 0.25, 0.25]], "relaxed_in": "r²SCAN+U (U = 1 eV on uranium)", "starting_structure": "a measured one from the Crystallography Open Database", "before_relaxation": {"space_group": "Fm-3m", "cell": {"a": 5.468}, "sites": [["U", "4a", 0, 0, 0], ["O", "8c", 0.25, 0.25, 0.25]]}}, "values": {"volume_Å3_per_atom": 13.76, "density_g_per_cm3": 10.86, "formation_energy_eV_per_atom": -3.682, "band_gap_eV": 1.21, "least_direct_gap_eV": 1.26, "band_gap_with_spin_orbit_eV": 1.13, "magnetic_order": "antiferromagnetic", "net_spin_moment_μB_per_formula_unit": 0.0, "largest_atomic_spin_moment_μB": 1.7}, "measured": ["Measured at an unlisted temperature: a = 5.468 Å (Wyckoff, Crystal Structures, volume 1, 1963; COD 9009049). The relaxed volume is 1.0% larger."], "notes_on_the_results": {"notes": ["Relaxed UO₂: space group Fm-3m, 3 atoms in the primitive cell, 13.76 Å³ per atom, 10.86 g/cm³", "Neighbours: U has 8 O at 2.38 Å [UO₈ cube]. O has 4 U at 2.38 Å. The shortest U–U distance is 3.88 Å.", "Formation energy: −3.682 eV per atom, from uranium's fitted energy and O₂'s fitted energy.", "Magnetism: antiferromagnetic, with no net moment. Spins are opposed in half of the U–U pairs at 3.88 Å and in all at 5.49 Å. The spins form alternating (111) layers, 3.2 Å apart. The moments within atomic spheres, whose radii are about 0.4 of each atom's shortest bond and so grow with it, are U ±1.70 μB.", "This is the lowest state found from nine collinear starts. On the structure relaxed from parallel spins, rougher runs with fewer k-points give the states these energies in meV per U, by the share of U–U pairs that are opposed: this order (none at 3.77 Å, half at 3.88 Å and all at 5.49 Å), −7.7; all at 3.77 Å, half at 3.88 Å and 1/3 at 5.49 Å, −4.7; all at 3.77 Å, half at 3.88 Å and none at 5.49 Å, −4.6; none at 3.77 Å, half at 3.88 Å and 2/3 at 5.49 Å, −4.4; parallel, 0. With each relaxed and with the full k-points, this state lies 7.6 meV per U below parallel spins. The list leaves out further states, from +2.5 up.", "An order of the f orbitals strains the crystal by up to 2.7% and shifts atoms by up to 0.01 Å, which is averaged out in the structure above. Before that averaging, U has 8 O (4 at 2.33, 2 at 2.42 and 2 at 2.43 Å).", "Occupations of the f shells' natural orbitals, out of 1 for each spin, with U = 1 eV on uranium: U, majority 0.99, 0.98, 0.15, 0.08, 0.06, 0.05 × 2 and minority 0.13, 0.06, 0.05 × 2, 0.04 × 2, 0.03. These 5f orbitals are found without spin–orbit coupling, which would mix them, so the real states are combinations of them.", "These electrons may settle in several states, and this is the lowest that a search found in this cell. Their orbitals have less symmetry than the starting structure, and the atoms were free to follow. An order of f orbitals can distort a crystal far more here than it really does.", "Band gap (r²SCAN+U): 1.21 eV, indirect. The least direct gap is 1.26 eV. That is in the zone of the magnetic cell, which is twice as large as the crystal's primitive cell and folds its bands.", "Band gap in r²SCAN+U, with spin–orbit coupling: 1.13 eV, against 1.21 eV without it.", "Spin moments in μB with the coupling (and without it, on the same k-mesh), given without their signs, and started from the ground state's own along c: U 1.61 (1.70). Orbital moments aren't counted."], "on_the_method": {"caveats": ["Uranium's U was set here above the best fit to enthalpies, partly to bring gaps nearer to measured ones, which may have included this crystal's."]}}, "run_times": {"this_calculation": ["r²SCAN+U single point, 23 runs: from 4 s (3 atoms, 6×6×6 k-mesh, spin-polarised) to 37 s (12 atoms, 96 k-points, spin-polarised, light settings) on 4 vCPUs (AMD EPYC), summing to 5.3 min.", "r²SCAN+U search for the lowest filling of the orbitals, 3 runs (spin-polarised, light settings): from 6 s to 19 s (both of those: 3 atoms, 4×4×4 k-mesh) on 4 vCPUs (AMD EPYC), summing to 32 s.", "r²SCAN+U relaxation, 4 runs (3 atoms, spin-polarised): from 29 s (8×8×8 k-mesh, 7 steps) to 84 s (8×8×8 k-mesh, 11 steps) on 4 vCPUs (AMD EPYC), summing to 3.6 min.", "r²SCAN+U relaxation (6 atoms, 500 k-points, spin-polarised, 11 steps): 67 s on 16 vCPUs (AMD EPYC).", "r²SCAN+U single point with band energies, 2 runs (6 atoms, 500 k-points, spin-polarised): 13 s (bands at 55 k-points) and 23 s (bands at 202 k-points) on 16 vCPUs.", "r²SCAN+U+SOC single point with band energies (6 atoms, 72 k-points, bands at 14 k-points): 44 s on 4 vCPUs (AMD EPYC).", "Together these used 68 vCPU-minutes."]}}